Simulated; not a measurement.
{"formula": "Ca3Al2Ge4", "space_group": "C2/m", "property": "optical response and colour of a metal", "method": {"name": "r²SCAN", "program": "dft", "known_error": "In our tests on 21 metals, its reflectance near 633 nm missed the measured one by 4 percentage points in the median, but by 19 to 28 in copper, TiN and AuAl₂, and in an earlier test by 38 in VN."}, "notes": ["The spectrum is that of independent particles, without local fields or spin–orbit coupling. The free electrons' damping isn't calculated, but taken as 0.1 eV. The transitions between bands are smeared by 0.1 eV, and their lifetimes, which would smooth peaks and dips, are left out.", "A reflectance is a flat surface's at normal incidence, and the colour is that of its mirror reflection in daylight. They and ε are means over polarisations. The film is free-standing and has that mean ε, and the sunlight is AM1.5G. The sphere is far smaller than the wavelength, and a value for a range is a mean over photon energy."], "caution": "The crystal's structure or ground state is in some doubt; see the notes after the results.", "values": {"unscreened_plasma_energy_of_free_electrons_eV": null, "polarisation_of_plasmon_and_onset": "none, as they are those of the mean ε", "lowest_plasmon_eV": null, "interband_onset_eV": null, "reflectance_percent": {"450 nm": 52, "550 nm": 52, "633 nm": 53, "650 nm": 53}, "permittivity_at_633_nm": {"ε1": 13, "ε2": 25}, "interband_ε2": {"0.5 eV": 2.4, "0.75 eV": 3.9, "1 eV": 7.1, "1.25 eV": 8.1, "1.5 eV": 20, "2 eV": 25, "3 eV": 20, "5 eV": 7.5}, "colour_CIELAB": {"L*": 77, "a*": 0, "b*": 1, "C*": 1}, "sunlight_absorbed_by_an_opaque_piece_percent": 50, "daylight_through_a_10_nm_film_percent": 20, "width_of_hyperbolic_range_eV": 0.0, "absorption_of_a_small_sphere_in_water_um2_per_um3": {"400 to 700 nm": 9.1, "700 to 1350 nm": 1.6}, "mean_interband_ε2_from_800_to_2500_nm": 7.9}, "structure": {"cell": {"a": 12.285, "b": 4.049, "c": 8.621, "beta": 111.49}, "sites": [["Ca", "2a", 0, 0, 0], ["Ca", "4i", 0.3935, 0, 0.3101], ["Al", "4i", 0.295, 0, 0.6461], ["Ge", "4i", 0.0968, 0, 0.3882], ["Ge", "4i", 0.2913, 0, 0.9451]], "relaxed_in": "r²SCAN", "starting_structure": "a calculated one from the Alexandria database"}, "ground_state": {"method": "r²SCAN", "program": "dft", "energy_above_hull_meV_per_atom": 28, "magnetic_order": "none"}, "notes_on_the_results": {"notes": ["In this method it is a semimetal, whose few free carriers depend on how the Fermi level is smeared. Their plasma energy comes out about 0.5 eV (0.6 along b, 0.5 at 31° from a and 0.3 at 53° from c), which is too rough to count as a value, and the plasmon gets none either.", "Up to 8 eV, the mean ε₂ of the transitions between bands has a local peak of 27 at 1.8 eV. It is already over 1 at 0.3 eV, the lowest energy that is looked at, so no onset is given.", "At 633 nm, by axis, ε is 4.8 + 41i at 17° from c, 16 + 18i along b and 18 + 18i at 39° from a. Depending on the polarisation, the reflectance runs from 47 to 63%, a contrast of 16 points.", "The absorption of a small sphere of it in water has no strong, clear peak between 0.5 and 5 eV, but rises to 67 μm² per μm³ by 5 eV. The sphere's plasmon needs ε₁ near −3.5 and a small ε₂.", "From 2.04 eV to 2.66 eV, ε₁ is negative for one polarisation and positive for another, and that is the widest of several such stretches. But to count as hyperbolic it has to be larger in size than ε₂ in both, and no such range is 0.05 eV wide. Within that stretch it comes nearest at 2.28 eV, where ε is −3.3 + 24i at 14° from c and 19 + 17i along b.", "The remaining notes are on the crystal's structure and ground state.", "The ground state's bands, in r²SCAN, touch or overlap only slightly, and that functional can close a real gap."]}, "run_times": {"this_property": ["r²SCAN single point with independent-particle optics (9 atoms, 375 k-points, 119 bands, k·p interpolation between the k-points): 43 s on 16 vCPUs (AMD EPYC)."]}}